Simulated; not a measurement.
{"formula": "Ba2La2ZnW2O12", "space_group": "R-3", "property": "Seebeck coefficient against doping and temperature", "of": {"carriers": "electrons"}, "method": {"name": "Boltzmann equation at a constant relaxation time, on r²SCAN's bands with spin–orbit coupling", "program": "The DFT code and BoltzTraP2 26.3.1", "known_error": "In our only tests with gaps over 1 eV in r²SCAN, on three oxides and TiCoSb, whose gaps reach 2.2 eV, it fell short of all 14 measured coefficients, typically by a third. Our checks add no k-points between the lines that a note describes, so a value can occasionally be off by several times what they show, above all where many bands cross near an edge, as in a supercell."}, "notes": ["Each mass is that of one parabolic band with as many electrons and the same conductivity or Seebeck coefficient.", "The values without an axis are for grains of all orientations side by side.", "While one sign of carrier conducts, the coefficient depends on how the relaxation time changes with energy, and not on its length. The second set of values has scattering in proportion to the density of states, which in doped crystals missed measurements by more, nearly always falling short, and sometimes had the wrong sign.", "Doping only moves the Fermi level in the static crystal's bands, which is crude at 10²¹ per cm³. Phonon drag and polarons are left out, and whether the crystal can be so doped or so heated isn't calculated.", "The remaining notes are on the crystal's structure and ground state.", "In a wide-gap oxide of Ti, V, Nb, Ta, Mo or W, the gap in r²SCAN is typically 0 to 15% below the measured edge of absorption, by our tests."], "caution": "Some of these results are doubtful; see the notes after them.", "structure": {"cell": {"a": 5.698, "c": 27.456}, "sites": [["Ba", "6c", 0, 0, 0.1338], ["La", "6c", 0, 0, 0.293], ["Zn", "3a", 0, 0, 0], ["W", "6c", 0, 0, 0.4185], ["O", "18f", 0.0084, 0.4662, 0.1175], ["O", "18f", 0.0283, 0.4476, 0.2949]], "relaxed_in": "r²SCAN", "starting_structure": "a calculated one from the Open Quantum Materials Database"}, "values": {"net_doping_per_cm3": [1e+18, 1e+19, 1e+20, 1e+21], "seebeck_coefficient_microvolt_per_K": {"300 K": [-750, -552, -353, -155], "600 K": [-797, -598, -400, -199], "900 K": [-822, -623, -425, -224]}, "seebeck_coefficient_with_scattering_by_density_of_states_microvolt_per_K": {"300 K": [-723, -525, -326, -127], "600 K": [-783, -584, -386, -187], "900 K": [-818, -620, -422, -223]}, "seebeck_coefficient_by_axis_microvolt_per_K": {"a": {"300 K": [-749, -551, -352, -153], "600 K": [-795, -596, -398, -197], "900 K": [-820, -621, -422, -222]}, "c": {"300 K": [-771, -572, -376, -193], "600 K": [-829, -631, -432, -233], "900 K": [-850, -652, -453, -253]}}, "conductivity_over_relaxation_time_1e18_per_ohm_m_s": {"300 K": [0.0054, 0.054, 0.54, 4.7], "600 K": [0.003, 0.03, 0.29, 2.6], "900 K": [0.002, 0.02, 0.19, 1.8]}, "conductivity_over_relaxation_time_by_axis_1e18_per_ohm_m_s": {"a": {"300 K": [0.0078, 0.078, 0.77, 6.7], "600 K": [0.0042, 0.042, 0.42, 3.7], "900 K": [0.0027, 0.027, 0.27, 2.5]}, "c": {"300 K": [0.00073, 0.0072, 0.071, 0.65], "600 K": [0.0005, 0.005, 0.05, 0.48], "900 K": [0.00038, 0.0038, 0.038, 0.37]}}, "fermi_level_above_the_conduction_band_bottom_eV": {"300 K": [-0.18, -0.12, -0.06, 0.01], "600 K": [-0.41, -0.29, -0.17, -0.04], "900 K": [-0.65, -0.47, -0.29, -0.11]}, "conductivity_mass_in_electron_masses": {"300 K": [5.2, 5.2, 5.3, 6.0], "600 K": [9.5, 9.5, 9.6, 11], "900 K": [14, 14, 15, 16]}, "seebeck_mass_in_electron_masses": {"300 K": [7.3, 7.3, 7.2, 6.4], "600 K": [5.2, 5.2, 5.2, 4.8], "900 K": [4.2, 4.2, 4.2, 3.9]}, "highest_power_factor_over_relaxation_time_1e10_W_per_m_K2_s": {"300 K": 12, "600 K": 10, "900 K": 9.0}, "doping_at_that_power_factor_per_cm3": {"300 K": 7e+20, "600 K": 1e+21, "900 K": 1e+21}, "seebeck_coefficient_at_that_power_factor_microvolt_per_K": {"300 K": -191, "600 K": -199, "900 K": -224}, "gap_of_these_bands_eV": 3.59}, "ground_state": {"method": "r²SCAN", "program": "dft", "energy_above_hull_meV_per_atom": 4, "magnetic_order": "none"}, "notes_on_the_results": {"notes": ["The electrons are so heavy that they may hop rather than move in bands, which the calculation assumes.", "The bands have a gap of 3.59 eV, against a gap of 3.66 eV without spin–orbit coupling. r²SCAN puts empty f bands too low and filled ones too high, so these results would be unreliable if the narrow f bands of La lay near a band edge, which this calculation doesn't tell.", "Within 0.3 eV of their bottom, the conduction bands have minima at the zone-boundary point k = (0.5, 0, 0.5) (3 valleys), at the zone-boundary point k = (0, 0.5, 1) (3 valleys, 0.08 eV higher) and at the zone-boundary point k = (0, 0, 1.5) (one valley, 0.22 eV higher). Here k is in the reciprocal axes of the conventional cell. Valleys with a barrier of under 15 meV between them count as one. Where two bands cross, the interpolation can make the crossing look like a valley.", "The sums count the calculated bands' states within 1.2 eV of the band edges, with BoltzTraP2's limit on the Fermi function's argument (fd._FD_XMAX) set to 60. For the second set, our script finds the mean squared velocity at each energy in bins of 0.005 meV, on up to eight randomly shifted k-meshes.", "BoltzTraP2 interpolated the bands from 226 k-points that symmetry leaves distinct, and misses further points near the edges by about 1 meV. The crystal's lattice planes lie up to 9.2 Å apart, so each k-point near a band edge was put on a line of 16 across the zone, at right angles to those planes. As a check, the sums were repeated with lines of half as many, and with a Fourier series that is smoother from one line to the next, each time with other random shifts. That changes the given tables of Seebeck coefficients and conductivities by 4% or less, with a coefficient's size taken as at least 86 μV/K and at most 500.", "The highest power factor is sought among the dopings of 10¹⁷ to 10²¹ per cm³ that give the coefficient the carriers' own sign, and leave the Fermi level within 0.5 eV of the gap. At 600 and 900 K it is still rising at one of those limits."]}, "run_times": {"this_property": ["r²SCAN+SOC single point with band energies, 3 runs (19 atoms, 32 k-points): from 22 s (bands at 35 k-points) to 2.5 min (bands at 159 k-points) on 16 vCPUs, summing to 3.4 min.", "BoltzTraP2, band interpolation and Boltzmann transport, 3 runs (19 atoms, 17 bands): from 16 s (114 irreducible k-points) to 22 s (226 irreducible k-points) on 4 vCPUs (AMD EPYC), summing to 56 s.", "BoltzTraP2, band interpolation and search for valleys (19 atoms, 17 bands, 73 irreducible k-points): 2 s on 4 vCPUs (Intel Xeon).", "Together these used 59 vCPU-minutes."]}}